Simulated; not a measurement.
{"formula": "La2ScVO6", "space_group": "P2_1/c", "property": "band gap", "method": {"name": "HSE06, without phonons or spin–orbit coupling", "program": "dft", "known_error": "In our tests on seven magnetic oxides of Ti or V, HSE06's gap was 0.9 to 2.2 eV wider than the measured one."}, "notes": ["Excitations within a partly filled d shell can absorb light far below this gap.", "Coordinates of k are in the reciprocal axes of the conventional cell.", "The remaining notes are on the crystal's structure and ground state.", "r²SCAN+U can choose the wrong magnetic order, or give one to a crystal that really has none."], "structure": {"cell": {"a": 5.589, "b": 5.654, "c": 9.8, "beta": 124.58}, "sites": [["La", "4e", 0.2582, 0.0412, 0.7506], ["Sc", "2a", 0, 0, 0], ["V", "2d", 0.5, 0, 0.5], ["O", "4e", 0.1644, 0.0233, 0.2508], ["O", "4e", 0.2592, 0.7026, 0.0451], ["O", "4e", 0.3437, 0.2131, 0.0451]], "relaxed_in": "r²SCAN+U (U = 1 eV on V)", "starting_structure": "a calculated one from the Alexandria database"}, "values": {"band_gap_eV": 2.88, "gap_type": "indirect", "valence_top_at": "zone-boundary point k = (0.5, 0.5, 0)", "conduction_bottom_at": "Γ", "least_direct_gap_eV": 2.96, "least_direct_gap_at": "zone-boundary point k = (0, 0, 0.5)", "sizes_of_the_largest_moments_within_atomic_spheres_μB": {"V": 1.51}}, "ground_state": {"method": "r²SCAN+U", "program": "dft", "energy_above_hull_meV_per_atom": 5, "band_gap_eV": 1.35, "magnetic_order": "antiferromagnetic"}, "run_times": {"this_property": ["HSE06 single point with band energies (20 atoms, 36 k-points, bands at 7 k-points, spin-polarised): 94 s on 16 vCPUs (AMD EPYC)."]}}